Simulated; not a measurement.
{"series": "On α-AlF₃(01-12) with one added AlF₃ unit, one Al atom takes one dmae after another", "what_changes": "their number", "about": "These values are gathered from the members' own records, and the series may have further members that aren't given here. A pair of members is compared in the methods that have both. The methods disagree on it if two put it in opposite orders, each by more than any stated margin, and it's otherwise too close to tell if one is within that margin. Signs are counted likewise. A percentage is null where the mean size is within the margin. Agreement between methods doesn't show that they're right.", "quantities": [{"quantity": "the energy to take up the last ligand from its acid, in eV", "methods_and_checks": ["A model of a step in thermal atomic layer etching. Materials and reagents are varied systematically, so this pair needn't be a known or workable etch. Each value is the energy of its equation's right side less the left, so a large positive one is a very unfavourable step. What isn't in square brackets is a gas. Each gas is the one written molecule, though some would condense or form dimers, as those of Al and Ga do strongly. Plane-wave PAW DFT, with no zero-point terms. Learned potentials proposed the structures, r²SCAN+rVV10 converged them, and any other method is a single point on those. RPBE has no dispersion term, so can put a state that dispersion binds, as it does a large adsorbed molecule, far too high. This sort missed our check against the temperatures at which chlorosilanes and TiCl₄ begin to etch fluoride powders, which tests only an order. Over 17 cases, the energy of an atom's whole removal from one flat face in r²SCAN+rVV10 put 28 of 38 like pairs (74%) in the measured order, where the mark was 75% and chance gives 50%. Those cases rest on seven slabs, and no other ligand or sort of surface was tested. With two or more ligands on the atom, one search alone can miss a far lower form. "], "members": [{"member": "1", "note": "[surface] + Hdmae → [Al with 1 dmae] + HF. dmae is 2-dimethylaminoethoxide.", "r²SCAN+rVV10": -1.16, "HSE06-D3(BJ)": -1.05, "rev-vdW-DF2": -0.96, "ωB97M-V": -1.25}, {"member": "2", "note": "[Al with 1 dmae] + Hdmae → [Al with 2 dmae] + HF. dmae is 2-dimethylaminoethoxide.", "r²SCAN+rVV10": -0.73, "HSE06-D3(BJ)": -0.6, "rev-vdW-DF2": -0.51, "ωB97M-V": -0.81}, {"member": "3", "note": "[Al with 2 dmae] + Hdmae → [Al with 3 dmae] + HF. dmae is 2-dimethylaminoethoxide.", "r²SCAN+rVV10": 0.0, "HSE06-D3(BJ)": -0.05, "rev-vdW-DF2": 0.01, "RPBE": 0.83, "ωB97M-V": -0.11}]}, {"quantity": "the energy for the atom to leave with its ligands, in eV", "methods_and_checks": ["A model of a step in thermal atomic layer etching. Materials and reagents are varied systematically, so this pair needn't be a known or workable etch. Each value is the energy of its equation's right side less the left, so a large positive one is a very unfavourable step. What isn't in square brackets is a gas. Each gas is the one written molecule, though some would condense or form dimers, as those of Al and Ga do strongly. Plane-wave PAW DFT, with no zero-point terms. Learned potentials proposed the structures, r²SCAN+rVV10 converged them, and any other method is a single point on those. RPBE has no dispersion term, so can put a state that dispersion binds, as it does a large adsorbed molecule, far too high. This sort missed our check against the temperatures at which chlorosilanes and TiCl₄ begin to etch fluoride powders, which tests only an order. Over 17 cases, the energy of an atom's whole removal from one flat face in r²SCAN+rVV10 put 28 of 38 like pairs (74%) in the measured order, where the mark was 75% and chance gives 50%. Those cases rest on seven slabs, and no other ligand or sort of surface was tested. With two or more ligands on the atom, one search alone can miss a far lower form. "], "members": [{"member": "1", "note": "[Al with 1 dmae] → [vacancy] + AlF₂(dmae).", "r²SCAN+rVV10": 3.77, "HSE06-D3(BJ)": 3.36, "rev-vdW-DF2": 3.03, "ωB97M-V": 3.67}, {"member": "2", "note": "[Al with 2 dmae] → [vacancy] + AlF(dmae)₂.", "r²SCAN+rVV10": 4.32, "HSE06-D3(BJ)": 3.84, "rev-vdW-DF2": 3.45, "RPBE": 0.35, "ωB97M-V": 4.28}, {"member": "3", "note": "[Al with 3 dmae] → [vacancy] + Al(dmae)₃.", "r²SCAN+rVV10": 5.18, "HSE06-D3(BJ)": 4.68, "rev-vdW-DF2": 4.22, "RPBE": 0.63, "ωB97M-V": 5.18}]}, {"quantity": "the energy of the whole removal from this site, in eV", "methods_and_checks": ["A model of a step in thermal atomic layer etching. Materials and reagents are varied systematically, so this pair needn't be a known or workable etch. Each value is the energy of its equation's right side less the left, so a large positive one is a very unfavourable step. What isn't in square brackets is a gas. Each gas is the one written molecule, though some would condense or form dimers, as those of Al and Ga do strongly. Plane-wave PAW DFT, with no zero-point terms. Learned potentials proposed the structures, r²SCAN+rVV10 converged them, and any other method is a single point on those. RPBE has no dispersion term, so can put a state that dispersion binds, as it does a large adsorbed molecule, far too high. This sort missed our check against the temperatures at which chlorosilanes and TiCl₄ begin to etch fluoride powders, which tests only an order. Over 17 cases, the energy of an atom's whole removal from one flat face in r²SCAN+rVV10 put 28 of 38 like pairs (74%) in the measured order, where the mark was 75% and chance gives 50%. Those cases rest on seven slabs, and no other ligand or sort of surface was tested. With two or more ligands on the atom, one search alone can miss a far lower form. "], "members": [{"member": "1", "note": "[surface] + Hdmae → [vacancy] + AlF₂(dmae) + HF.", "r²SCAN+rVV10": 2.6, "HSE06-D3(BJ)": 2.31, "rev-vdW-DF2": 2.07, "RPBE": 1.3, "ωB97M-V": 2.42}, {"member": "2", "note": "[surface] + 2 Hdmae → [vacancy] + AlF(dmae)₂ + 2 HF.", "r²SCAN+rVV10": 2.43, "HSE06-D3(BJ)": 2.2, "rev-vdW-DF2": 1.98, "RPBE": 1.66, "ωB97M-V": 2.23}, {"member": "3", "note": "[surface] + 3 Hdmae → [vacancy] + Al(dmae)₃ + 3 HF.", "r²SCAN+rVV10": 3.28, "HSE06-D3(BJ)": 2.99, "rev-vdW-DF2": 2.77, "RPBE": 2.77, "ωB97M-V": 3.01}], "agreement": {"margin": 0.03, "all methods but RPBE": {"on_each_member's_sign": {"agree": 3, "disagree": 0}, "on_each_pair's_order": {"agree": 3, "disagree": 0}}, "all methods": {"on_each_member's_sign": {"agree": 3, "disagree": 0}, "on_each_pair's_order": {"agree": 2, "disagree": 1}}, "HSE06-D3(BJ) against r²SCAN+rVV10": {"on_each_member's_sign": {"agree": 3, "disagree": 0}, "on_each_pair's_order": {"agree": 3, "disagree": 0}, "mean_difference": -0.27, "mean_absolute_difference_as_percent_of_the_mean_size": 9.7, "mean_absolute_difference_in_changes_between_members_as_percent_of_their_mean_size": 7.1}, "rev-vdW-DF2 against r²SCAN+rVV10": {"on_each_member's_sign": {"agree": 3, "disagree": 0}, "on_each_pair's_order": {"agree": 3, "disagree": 0}, "mean_difference": -0.497, "mean_absolute_difference_as_percent_of_the_mean_size": 17.9, "mean_absolute_difference_in_changes_between_members_as_percent_of_their_mean_size": 9.4}, "ωB97M-V against r²SCAN+rVV10": {"on_each_member's_sign": {"agree": 3, "disagree": 0}, "on_each_pair's_order": {"agree": 3, "disagree": 0}, "mean_difference": -0.217, "mean_absolute_difference_as_percent_of_the_mean_size": 7.8, "mean_absolute_difference_in_changes_between_members_as_percent_of_their_mean_size": 10.6}, "RPBE against r²SCAN+rVV10": {"on_each_member's_sign": {"agree": 3, "disagree": 0}, "on_each_pair's_order": {"agree": 2, "disagree": 1}, "mean_difference": -0.86, "mean_absolute_difference_as_percent_of_the_mean_size": 31.0, "mean_absolute_difference_in_changes_between_members_as_percent_of_their_mean_size": 92.9}}}, {"quantity": "the energy of the whole removal from the bulk crystal, in eV", "methods_and_checks": ["A model of a step in thermal atomic layer etching. Materials and reagents are varied systematically, so this pair needn't be a known or workable etch. Each value is the energy of its equation's right side less the left, so a large positive one is a very unfavourable step. What isn't in square brackets is a gas. Each gas is the one written molecule, though some would condense or form dimers, as those of Al and Ga do strongly. Plane-wave PAW DFT, with no zero-point terms. Learned potentials proposed the structures, r²SCAN+rVV10 converged them, and any other method is a single point on those. RPBE has no dispersion term, so can put a state that dispersion binds, as it does a large adsorbed molecule, far too high. This sort missed our check against the temperatures at which chlorosilanes and TiCl₄ begin to etch fluoride powders, which tests only an order. Over 17 cases, the energy of an atom's whole removal from one flat face in r²SCAN+rVV10 put 28 of 38 like pairs (74%) in the measured order, where the mark was 75% and chance gives 50%. Those cases rest on seven slabs, and no other ligand or sort of surface was tested. With two or more ligands on the atom, one search alone can miss a far lower form. "], "members": [{"member": "1", "note": "[Al's share of the crystal] + Hdmae → AlF₂(dmae) + HF.", "r²SCAN+rVV10": 2.52, "HSE06-D3(BJ)": 2.26, "rev-vdW-DF2": 2.05, "RPBE": 1.3, "ωB97M-V": 2.36}, {"member": "2", "note": "[Al's share of the crystal] + 2 Hdmae → AlF(dmae)₂ + 2 HF.", "r²SCAN+rVV10": 2.35, "HSE06-D3(BJ)": 2.14, "rev-vdW-DF2": 1.96, "RPBE": 1.66, "ωB97M-V": 2.16}, {"member": "3", "note": "[Al's share of the crystal] + 3 Hdmae → Al(dmae)₃ + 3 HF.", "r²SCAN+rVV10": 3.2, "HSE06-D3(BJ)": 2.94, "rev-vdW-DF2": 2.74, "RPBE": 2.77, "ωB97M-V": 2.95}], "agreement": {"margin": 0.03, "all methods but RPBE": {"on_each_member's_sign": {"agree": 3, "disagree": 0}, "on_each_pair's_order": {"agree": 3, "disagree": 0}}, "all methods": {"on_each_member's_sign": {"agree": 3, "disagree": 0}, "on_each_pair's_order": {"agree": 2, "disagree": 1}}, "HSE06-D3(BJ) against r²SCAN+rVV10": {"on_each_member's_sign": {"agree": 3, "disagree": 0}, "on_each_pair's_order": {"agree": 3, "disagree": 0}, "mean_difference": -0.243, "mean_absolute_difference_as_percent_of_the_mean_size": 9.0, "mean_absolute_difference_in_changes_between_members_as_percent_of_their_mean_size": 5.9}, "rev-vdW-DF2 against r²SCAN+rVV10": {"on_each_member's_sign": {"agree": 3, "disagree": 0}, "on_each_pair's_order": {"agree": 3, "disagree": 0}, "mean_difference": -0.44, "mean_absolute_difference_as_percent_of_the_mean_size": 16.4, "mean_absolute_difference_in_changes_between_members_as_percent_of_their_mean_size": 9.4}, "ωB97M-V against r²SCAN+rVV10": {"on_each_member's_sign": {"agree": 3, "disagree": 0}, "on_each_pair's_order": {"agree": 3, "disagree": 0}, "mean_difference": -0.2, "mean_absolute_difference_as_percent_of_the_mean_size": 7.4, "mean_absolute_difference_in_changes_between_members_as_percent_of_their_mean_size": 10.6}, "RPBE against r²SCAN+rVV10": {"on_each_member's_sign": {"agree": 3, "disagree": 0}, "on_each_pair's_order": {"agree": 2, "disagree": 1}, "mean_difference": -0.78, "mean_absolute_difference_as_percent_of_the_mean_size": 29.0, "mean_absolute_difference_in_changes_between_members_as_percent_of_their_mean_size": 92.9}}}]}